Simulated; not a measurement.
{"film": "amorphous InGaZnO₄ of low density (5.53 g/cm³)", "defect": "two H in an oxygen vacancy", "method": "Plane-wave PAW DFT in our DFT code, at the one k-point (¼, ¼, ¼) and at the film's own fixed lattice. r²SCAN found the structures, with the middle of a smooth cutoff at 330 eV in the searches and then at 540 eV. HSE06, DD-PBE0 and HISS are single points at those structures, at 510 eV. DD-PBE0 has 1/ε∞ = 0.292 of exact exchange, by the film's calculated ε∞, and HISS is a double range-separated hybrid. An even number of electrons was relaxed without spin, and then tested for a lower magnetic state in r²SCAN, but in the hybrids only at saddles with a narrow gap. \"HSE06, relaxed\" is no single point, but has each structure converged again in HSE06. At each charge DFT relaxed starting structures about the site, and for a full shell that stayed there a learned potential proposed more. The lowest form at the site was taken, which needn't be the lowest in the cell. Where hops were searched, it then settled, step by step, into any lower minimum that it reaches with its electrons kept, either over less than 0.2 eV or, if that minimum is no hop away, by a way no higher than its lowest hop. Values are for the settled form unless they say otherwise. At charge 0 only forms with both H on metals were searched, and others may lie lower. At +2, which was searched less widely, the pair is H₂, or one H on metal with a hydroxyl near it. A formation energy has the Fermi level at the conduction edge, counts O from ½O₂ and H from ½H₂ at rest, and has Kumagai and Oba's correction for a charge's images. A level (q/q′) is the Fermi level at which those charges tie. Levels are counted from the same method's conduction edge in the perfect cell, with its atoms at rest, so a negative one is in the gap and a positive one in the band. A hop moves an O or H by over 1.5 Å to another site, or changes what an H is bonded to. It keeps any trapped electrons at every minimum and saddle on its way, and in r²SCAN has a barrier back of at least 0.15 eV. Its barrier is r²SCAN's highest saddle over the start, with no zero-point energy or correction for images. Where it has several, those within 0.1 eV of that one were tested too, and some lower ones, as where its prefactor is large. Its rate adds the waiting time over any of them that lengthens the wait by a quarter or more in some method. An untested one may still be the slowest. A rate is along that one way, and counts no time in any minimum but the start. A hop's end may fall further. A single hop may be undone, so these aren't the activation energies of diffusion. Rates are from harmonic transition-state theory with quantum modes and no thermal expansion, times Skodje and Truhlar's tunnelling factor for a parabolic barrier. A prefactor is one saddle's rate divided by exp(−barrier/kT), so it includes the zero-point energy, which the barrier leaves out. Every method's rate has r²SCAN's prefactor, in which any other mode within 15 cm⁻¹ of zero counts as 15. A site that has no such form, as one that traps nothing, has no value. A hop is a site's lowest of its sort in r²SCAN, even where the defect would sooner ionise. A site has no value where none of that sort was converged, and may have none where its search suggests a lower one, so those that have one needn't be typical. Nor has it one in a method in which the hop is shallow, with a filled level at its start or a counted saddle over the conduction edge or within 0.3 eV of it. Two sites of a cell that give the same values, as where they lead to one form, count once. Each quantity is over the sites that have it in all the methods shown, and a method that lacks over a fifth of its sites isn't shown. Sites are grouped by the metals about the vacant site, the hydroxyl's O or the hydride, and for a level about the O that was taken out.", "film's_making": "The film is modelled by 8 cubic, periodic and stoichiometric cells of 168 atoms, with no surface and no hydrogen of their own. A learned potential cooled each from a melt, at 10 K/ps from 1,900 to 700 K, in a swollen box that it then released, which left it less dense, with wider voids. r²SCAN relaxed the cells to zero pressure, though a cube keeps a shear stress of about 1 GPa, and aged them: it put a vacancy (neutral, and +2) or a proton at each O, or a hydride beside each metal atom, relaxed, undid that and relaxed again, and kept any form that was over 0.04 eV lower with no O–O or metal–metal bond. A wider search can still find lower ones. A sputtered or ALD film isn't made so, and its structure may differ.", "known_errors": {"levels": "At 34 sites r²SCAN's search was repeated with twice the effort and another seed. Of their 60 forms, 49 kept their energy within 0.05 eV. Seven came out lower, by up to 0.4 eV (about 30% of r²SCAN's gap), and four higher, by up to 0.75. Forms in five compositions were relaxed again in cells eight times as large, in r²SCAN at the lower cutoff and with no new search. Some bare vacancies then gave their electrons to the band, and fell by 0.4 to 1.5 eV (30% of r²SCAN's gap or more), so the small cell can hold forms that a film wouldn't. They were all three neutral ones whose filled level lay within 0.3 eV of the conduction edge, three of 13 from there to 0.7, and seven of nine at +1 within 0.6, but none of 13 deeper forms. With electrons kept at the defect, 39 levels moved by 0.05 eV (root mean square; 4% of that gap), and 81 formation energies by 0.06, but 20 others, in which more than five atoms move over 0.5 Å, by 0.18 (15%). At the same structures, 16 r²SCAN levels differed in VASP by 0.04 eV, and 40 formation energies by 0.07 (root mean squares; 3 and 5% of the gap). From each method's conduction edge, 29 levels lay on average 0.57 eV higher in r²SCAN than in the RPA with G₀W₀'s edge, and 0.40 higher in HSE06 (19 and 14% of G₀W₀'s gap). DD-PBE0's and HISS's differed from the RPA's by 2 and 5% of it (root mean squares), though their gaps are 17% wider.", "hops": "At 34 sites r²SCAN's search was repeated with twice the effort and another seed. Of their 50 lowest barriers, 37 stayed within 0.05 eV. The rest moved by a median of 24%, and three several-fold, mostly as the defect began in another form. At the full cutoff and with opposite finite differences, 12 hops' r²SCAN prefactors moved by 0.08 of a decade (root mean square; 20%), but the harmonic approximation itself wasn't tested. Converged again in cells eight times as large, in r²SCAN at the lower cutoff, 61 barriers moved by 0.10 eV (root mean square; 12% of their mean), and most where the defect rearranges the film widely. Nine more had saddles whose filled level lay over r²SCAN's conduction edge or within 0.3 eV of it, and at least four of those ionised. Even with their electrons kept at the defect, the nine fell by 25% on average (17% in HSE06 at those structures), and two by over 75%. At the same structures, 31 r²SCAN barriers differed in VASP by 0.05 eV (root mean square; 6%). Against the RPA at the same structures, 36 barriers of defects with H were on average 12% lower in r²SCAN, and 7 to 8% in HSE06 and DD-PBE0, while HISS's scattered by 12%. For 24 of bare vacancies, the root mean square difference was 5% in HSE06 and DD-PBE0, 10% in r²SCAN and 14% in HISS."}, "lab_check": {"levels": "We found no measured thermodynamic level or formation energy of this defect in an amorphous film, so those and their trends with composition are unchecked. HSE06's gap of amorphous InGaZnO₄ is 21% under measured ones, and DD-PBE0's and HISS's are 8 to 9% over.", "hops": "We found no measured barrier or rate that is known to be this defect's, so these values are unchecked. Models of films' anneals and transistors' drift that were built on like calculations have missed their tests against measurements."}, "density_g/cm³": 5.53, "sites": "8 in 8 cells, each chosen at random, apart from its cell's others", "of_which_are_in_a_lower_form_of_their_cell,_to_which_the_defect_led,_and_needn't_be_typical": 1, "mean_gap_eV": {"r²SCAN": 1.37, "HSE06": 2.52, "DD-PBE0": 3.63, "HISS": 3.42, "HSE06, relaxed": 2.6}, "sites_that_trap_no_further_electrons_in_r²SCAN,_which_alone_searched_them": 0, "other_sites_by_their_stable_charge_at_the_conduction_edge,_before_any_hop": {"r²SCAN": {"+2": 8}, "HSE06": {"+2": 8}, "DD-PBE0": {"0": 7, "+2": 1}, "HISS": {"+2": 4, "0": 4}, "HSE06, relaxed": {"+2": 7}}, "the level (+2/0) from the conduction edge, in eV": {"sites": 7, "mean": {"r²SCAN": 0.49, "HSE06": 0.32, "DD-PBE0": -0.14, "HISS": -0.02, "HSE06, relaxed": 0.28}, "standard_deviation": {"r²SCAN": 0.17, "HSE06": 0.17, "DD-PBE0": 0.16, "HISS": 0.16, "HSE06, relaxed": 0.17}, "least": {"r²SCAN": 0.22, "HSE06": 0.08, "DD-PBE0": -0.35, "HISS": -0.19, "HSE06, relaxed": 0.03}, "most": {"r²SCAN": 0.73, "HSE06": 0.59, "DD-PBE0": 0.13, "HISS": 0.24, "HSE06, relaxed": 0.56}}, "the level (+2/0) from the conduction edge once each charge has made the most downhill of its lowest few hops, if any, in eV": {"sites": 8, "mean": {"r²SCAN": 0.49, "HSE06": 0.31, "DD-PBE0": -0.14, "HISS": 0.0, "HSE06, relaxed": 0.28}, "standard_deviation": {"r²SCAN": 0.18, "HSE06": 0.18, "DD-PBE0": 0.16, "HISS": 0.16, "HSE06, relaxed": 0.18}, "least": {"r²SCAN": 0.14, "HSE06": 0.0, "DD-PBE0": -0.4, "HISS": -0.18, "HSE06, relaxed": -0.04}, "most": {"r²SCAN": 0.73, "HSE06": 0.59, "DD-PBE0": 0.13, "HISS": 0.24, "HSE06, relaxed": 0.56}}, "the formation energy at charge +2, in eV": {"sites": 8, "mean": {"r²SCAN": 2.45, "HSE06": 2.71, "DD-PBE0": 3.65, "HISS": 3.61, "HSE06, relaxed": 2.78}, "standard_deviation": {"r²SCAN": 0.37, "HSE06": 0.41, "DD-PBE0": 0.42, "HISS": 0.47, "HSE06, relaxed": 0.42}, "least": {"r²SCAN": 1.97, "HSE06": 2.09, "DD-PBE0": 3.0, "HISS": 2.83, "HSE06, relaxed": 2.16}, "most": {"r²SCAN": 2.96, "HSE06": 3.24, "DD-PBE0": 4.21, "HISS": 4.25, "HSE06, relaxed": 3.33}}, "the formation energy at charge 0, in eV": {"sites": 7, "mean": {"r²SCAN": 3.5, "HSE06": 3.43, "DD-PBE0": 3.46, "HISS": 3.68, "HSE06, relaxed": 3.43}, "standard_deviation": {"r²SCAN": 0.46, "HSE06": 0.44, "DD-PBE0": 0.44, "HISS": 0.44, "HSE06, relaxed": 0.43}, "least": {"r²SCAN": 2.84, "HSE06": 2.89, "DD-PBE0": 2.97, "HISS": 3.23, "HSE06, relaxed": 2.91}, "most": {"r²SCAN": 4.16, "HSE06": 4.12, "DD-PBE0": 4.17, "HISS": 4.44, "HSE06, relaxed": 4.1}}, "the energy of filling the same site's vacancy from H₂, from charge 0 to 0, for each H and with electrons at the conduction edge, in eV": {"sites": 7, "mean": {"r²SCAN": 0.12, "HSE06": 0.15, "DD-PBE0": 0.12, "HISS": 0.05, "HSE06, relaxed": 0.15}, "standard_deviation": {"r²SCAN": 0.32, "HSE06": 0.34, "DD-PBE0": 0.34, "HISS": 0.36, "HSE06, relaxed": 0.34}, "least": {"r²SCAN": -0.29, "HSE06": -0.26, "DD-PBE0": -0.31, "HISS": -0.43, "HSE06, relaxed": -0.26}, "most": {"r²SCAN": 0.57, "HSE06": 0.58, "DD-PBE0": 0.54, "HISS": 0.49, "HSE06, relaxed": 0.58}}, "the energy of filling the same site's vacancy from H₂, from charge +2 to 0, for each H and with electrons at the conduction edge, in eV": {"sites": 7, "mean": {"r²SCAN": 0.28, "HSE06": 0.08, "DD-PBE0": -0.4, "HISS": -0.33, "HSE06, relaxed": 0.05}, "standard_deviation": {"r²SCAN": 0.36, "HSE06": 0.38, "DD-PBE0": 0.39, "HISS": 0.42, "HSE06, relaxed": 0.38}, "least": {"r²SCAN": -0.13, "HSE06": -0.33, "DD-PBE0": -0.81, "HISS": -0.74, "HSE06, relaxed": -0.37}, "most": {"r²SCAN": 0.77, "HSE06": 0.64, "DD-PBE0": 0.2, "HISS": 0.38, "HSE06, relaxed": 0.62}}, "the barrier of the lowest hop found at charge 0 (H moves among the metals), in eV": {"sites": 8, "mean": {"r²SCAN": 0.88, "HSE06": 0.86, "DD-PBE0": 0.86, "HISS": 0.87}, "standard_deviation": {"r²SCAN": 0.43, "HSE06": 0.45, "DD-PBE0": 0.46, "HISS": 0.53}, "least": {"r²SCAN": 0.43, "HSE06": 0.36, "DD-PBE0": 0.35, "HISS": 0.23}, "most": {"r²SCAN": 1.69, "HSE06": 1.63, "DD-PBE0": 1.6, "HISS": 1.62}}, "log10 of the rate per second of the lowest hop found at charge 0 (H moves among the metals), at 100 °C": {"sites": 8, "mean": {"r²SCAN": 1.0, "HSE06": 1.3, "DD-PBE0": 1.4, "HISS": 1.3}, "standard_deviation": {"r²SCAN": 6.3, "HSE06": 6.5, "DD-PBE0": 6.5, "HISS": 7.3}}, "log10 of the rate per second of the lowest hop found at charge 0 (H moves among the metals), at 250 °C": {"sites": 8, "mean": {"r²SCAN": 4.4, "HSE06": 4.6, "DD-PBE0": 4.7, "HISS": 4.6}, "standard_deviation": {"r²SCAN": 4.6, "HSE06": 4.8, "DD-PBE0": 4.8, "HISS": 5.3}}, "log10 of the rate per second of the lowest hop found at charge 0 (H moves among the metals), at 400 °C": {"sites": 8, "mean": {"r²SCAN": 6.3, "HSE06": 6.5, "DD-PBE0": 6.5, "HISS": 6.5}, "standard_deviation": {"r²SCAN": 3.7, "HSE06": 3.8, "DD-PBE0": 3.9, "HISS": 4.3}}, "the barrier of the lowest hop found at charge 0 (from two H on metals to H₂), in eV": {"sites": 6, "mean": {"r²SCAN": 1.33, "HSE06": 1.43, "DD-PBE0": 1.51, "HISS": 1.67, "HSE06, relaxed": 1.43}, "standard_deviation": {"r²SCAN": 0.31, "HSE06": 0.32, "DD-PBE0": 0.34, "HISS": 0.39, "HSE06, relaxed": 0.31}, "least": {"r²SCAN": 0.96, "HSE06": 1.04, "DD-PBE0": 1.09, "HISS": 1.16, "HSE06, relaxed": 1.06}, "most": {"r²SCAN": 1.82, "HSE06": 1.93, "DD-PBE0": 2.03, "HISS": 2.28, "HSE06, relaxed": 1.92}}, "log10 of the rate per second of the lowest hop found at charge 0 (from two H on metals to H₂), at 100 °C": {"sites": 6, "mean": {"r²SCAN": -3.4, "HSE06": -4.8, "DD-PBE0": -5.8, "HISS": -8.0, "HSE06, relaxed": -4.8}, "standard_deviation": {"r²SCAN": 3.4, "HSE06": 3.5, "DD-PBE0": 3.7, "HISS": 4.4, "HSE06, relaxed": 3.4}}, "log10 of the rate per second of the lowest hop found at charge 0 (from two H on metals to H₂), at 250 °C": {"sites": 6, "mean": {"r²SCAN": 1.4, "HSE06": 0.4, "DD-PBE0": -0.3, "HISS": -1.9, "HSE06, relaxed": 0.4}, "standard_deviation": {"r²SCAN": 2.4, "HSE06": 2.4, "DD-PBE0": 2.6, "HISS": 3.1, "HSE06, relaxed": 2.4}}, "log10 of the rate per second of the lowest hop found at charge 0 (from two H on metals to H₂), at 400 °C": {"sites": 6, "mean": {"r²SCAN": 4.1, "HSE06": 3.3, "DD-PBE0": 2.8, "HISS": 1.5, "HSE06, relaxed": 3.3}, "standard_deviation": {"r²SCAN": 1.8, "HSE06": 1.8, "DD-PBE0": 1.9, "HISS": 2.3, "HSE06, relaxed": 1.8}}, "the barrier of the lowest hop found at charge 0 (from two H on metals to one H on metal and a hydroxyl), in eV": {"sites": 6, "mean": {"r²SCAN": 1.54, "HSE06": 1.65, "DD-PBE0": 1.73, "HISS": 1.97, "HSE06, relaxed": 1.65}, "standard_deviation": {"r²SCAN": 0.67, "HSE06": 0.67, "DD-PBE0": 0.68, "HISS": 0.71, "HSE06, relaxed": 0.67}, "least": {"r²SCAN": 0.61, "HSE06": 0.69, "DD-PBE0": 0.74, "HISS": 0.89, "HSE06, relaxed": 0.71}, "most": {"r²SCAN": 2.41, "HSE06": 2.53, "DD-PBE0": 2.61, "HISS": 2.83, "HSE06, relaxed": 2.53}}, "log10 of the rate per second of the lowest hop found at charge 0 (from two H on metals to one H on metal and a hydroxyl), at 100 °C": {"sites": 6, "mean": {"r²SCAN": -5.8, "HSE06": -7.2, "DD-PBE0": -8.4, "HISS": -11.6, "HSE06, relaxed": -7.3}, "standard_deviation": {"r²SCAN": 8.4, "HSE06": 8.5, "DD-PBE0": 8.6, "HISS": 9.0, "HSE06, relaxed": 8.4}}, "log10 of the rate per second of the lowest hop found at charge 0 (from two H on metals to one H on metal and a hydroxyl), at 250 °C": {"sites": 6, "mean": {"r²SCAN": -0.4, "HSE06": -1.4, "DD-PBE0": -2.2, "HISS": -4.6, "HSE06, relaxed": -1.4}, "standard_deviation": {"r²SCAN": 6.0, "HSE06": 6.0, "DD-PBE0": 6.1, "HISS": 6.3, "HSE06, relaxed": 6.0}}, "log10 of the rate per second of the lowest hop found at charge 0 (from two H on metals to one H on metal and a hydroxyl), at 400 °C": {"sites": 6, "mean": {"r²SCAN": 2.7, "HSE06": 1.9, "DD-PBE0": 1.3, "HISS": -0.5, "HSE06, relaxed": 1.9}, "standard_deviation": {"r²SCAN": 4.6, "HSE06": 4.6, "DD-PBE0": 4.7, "HISS": 4.9, "HSE06, relaxed": 4.6}}}